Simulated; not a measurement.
{"series": "The residual resistivity of Mo (bcc) with Ru on sites of Mo", "what_changes": "their number", "about": "These values are gathered from the members' own records, and the series may have further members that aren't given here. A pair of members is compared in the methods that have both. The methods disagree on it if two put it in opposite orders, each by more than any stated margin, and it's otherwise too close to tell if one is within that margin. Signs are counted likewise. A percentage is null where the mean size is within the margin. Agreement between methods doesn't show that they're right.", "quantities": [{"quantity": "the residual resistivity, in µΩ·cm", "methods_and_checks": ["The Kubo–Greenwood formula on plane-wave DFT in VASP, with our own extrapolation from an added scattering rate η to none, in three random supercells of about 200 sites, with their atoms at rest after relaxations by a learned potential and then PBEsol. The cells' scatter leaves a value unsure by several per cent or more, in all the methods alike, so close members' order is unsure. We didn't calculate whether a crystal would hold so much disorder. We compared about 680 of our results with about 3 defects for each 100 sites, in PBEsol, with the dilute limit by another method and program, which they needn't match exactly. In hosts with ample carriers, about 530 defects with no spin gave a median of 0.99 times that limit, with four fifths between 0.78 and 1.22 times, and all between 0.3 and 2.5. Another 70 weak scatterers, whose limit is under 5 µΩ·cm, gave 0.8 to 2.3 times, and 34 that were run with spin 0.2 to 1.9. In semimetals and other hosts with few carriers, 46 gave 0.1 to 3.3 times. That leaves out the cases that we call unresolved and ten whose guests lay in another place, and no larger amount was compared. The functionals share these errors, so their spread is no bound on them. This method narrowly passed its lab check on crystals. r²SCAN (or PBEsol, for three with moments) was off by a factor of 1.32 on average, where our limit for passing is 1.35, against the measured residual resistivities of 21 crystals with 2 to 26% of vacancies or solutes. It gave 0.6 to 1.3 times the measured value, but 3.5 times for one nitride whose perfect crystal is unstable. It put in the right order all ten pairs that differ only in amount, and whose measured values differ by over 20%. None had interstitials or exchanged atoms, and none was of NiAl, TiN, Ru, Mo, Rh or Ir."], "members": [{"member": "3.0 for each 100 of all its sites", "r²SCAN": 7.2, "PBEsol": 7.3, "LDA": 7.4}, {"member": "6.0 for each 100 of all its sites", "r²SCAN": 14.1, "PBEsol": 13.9, "LDA": 13.9}, {"member": "12.0 for each 100 of all its sites", "r²SCAN": 25.5, "PBEsol": 24.9, "LDA": 24.6}], "agreement": {"margin": 2.0, "all methods": {"on_each_member's_sign": {"agree": 3, "disagree": 0}, "on_each_pair's_order": {"agree": 3, "disagree": 0}}, "PBEsol against r²SCAN": {"on_each_member's_sign": {"agree": 3, "disagree": 0}, "on_each_pair's_order": {"agree": 3, "disagree": 0}, "mean_difference": -0.233, "mean_absolute_difference_as_percent_of_the_mean_size": 1.9, "mean_absolute_difference_in_changes_between_members_as_percent_of_their_mean_size": 3.8}, "LDA against r²SCAN": {"on_each_member's_sign": {"agree": 3, "disagree": 0}, "on_each_pair's_order": {"agree": 3, "disagree": 0}, "mean_difference": -0.3, "mean_absolute_difference_as_percent_of_the_mean_size": 2.8, "mean_absolute_difference_in_changes_between_members_as_percent_of_their_mean_size": 6.0}}}]}